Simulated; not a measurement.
{"formula": "GaV4Se8", "space_group": "F-43m", "property": "relaxed structure and ground state", "method": {"name": "PBEsol", "program": "VASP 6.6.1", "in_general": "The crystal is relaxed with density functional theory in VASP, a plane-wave PAW code, using PBEsol, a GGA functional, with spin. DFT starts from a learned potential's guess (PET-MAD or PET-OMat) where that lies near the starting structure, and from the starting structure too where the guess goes far. A few collinear magnetic orders are tried wherever a moment survives, and the relaxation keeps the starting symmetry unless such an order lowers it. All this is at 0 K, for perfectly ordered crystals, without zero-point energy, spin–orbit coupling, a Hubbard U or long-range dispersion forces. VASP gives the energies, forces and stresses, and our own optimiser moves the atoms and the cell, with the stress corrected for the finite cutoff.", "caveats": ["The ground state's runs didn't search the filling of the open d or f shell, so a state of lower energy, perhaps with a gap, may have been missed."]}, "values": {"volume_Å3_per_atom": 19.54, "density_g_per_cm3": 5.92, "formation_energy_eV_per_atom": -0.747, "band_gap_eV": 0.0, "magnetic_order": "ferromagnetic", "net_spin_moment_μB_per_formula_unit": 5.0, "largest_atomic_spin_moment_μB": 1.12}, "structure": {"cell": {"a": 10.053}, "sites": [["Ga", "4a", 0, 0, 0], ["V", "16e", 0.3962, 0.3962, 0.3962], ["Se", "16e", 0.1381, 0.1381, 0.1381], ["Se", "16e", 0.6327, 0.6327, 0.6327]], "relaxed_in": "PBEsol", "starting_structure": "a measured one from the Crystallography Open Database", "before_relaxation": {"space_group": "F-43m", "cell": {"a": 10.135}, "sites": [["Ga", "4a", 0, 0, 0], ["V", "16e", 0.3966, 0.3966, 0.3966], ["Se", "16e", 0.1363, 0.1363, 0.1363], ["Se", "16e", 0.6322, 0.6322, 0.6322]]}}, "measured": ["Measured at an unlisted temperature: a = 10.135 Å (Haeuseler et al., International Journal of Inorganic Materials 3, 409, 2001; COD 1526225). The relaxed volume is 2.4% smaller. In the measured cell, the relaxed fractional coordinates put every atom within 0.04 Å of its measured place."], "notes_on_the_results": {"notes": ["Relaxed GaV₄Se₈: space group F-43m, 13 atoms in the primitive cell, 19.54 Å³ per atom, 5.92 g/cm³", "Neighbours: Ga has 4 Se at 2.40 Å [GaSe₄ tetrahedron]. V has 6 Se (3 at 2.41 and 3 at 2.64 Å) and 3 V at 2.95 Å [VSe₆ octahedron, angles 74 to 103°]. Se1 has 1 Ga at 2.40 Å and 3 V at 2.64 Å. Se2 has 3 V at 2.41 Å.", "Formation energy: −0.747 eV per atom, from α-Ga (space group Cmce), bcc V (space group Im-3m) and trigonal Se (space group P3_121).", "Magnetism: ferromagnetic, with a net moment of 5.00 μB per formula unit (μ₀M = 0.229 T). The moments within atomic spheres, whose radii are about 0.4 of each atom's shortest bond and so grow with it, are V 1.12, Se1 −0.04, Se2 −0.05 μB.", "This is the lowest state found from six collinear starts. On the structure relaxed from parallel spins, rougher runs with fewer k-points give the states these energies in meV per V, by the share of V–V pairs that are opposed: parallel, 0; none at 2.95 Å, 2/3 at 4.16 Å and 2/3 at 6.19 Å, +13.5; 2/3 at 2.95 Å, none at 4.16 Å and 2/3 at 6.19 Å (0.6 μB on V), +30; 2/3 at 2.95 Å, 2/3 at 4.16 Å and 2/3 at 6.19 Å (0.6 μB on V), +30. The list leaves out further states, from +31 up.", "The V ions lie on a symmetry axis with their d level partly filled, and no run started from a Jahn–Teller distortion that alternates from ion to ion. So PBEsol could have missed a gap that needs such a distortion, or an order of the orbitals or charges.", "Band gap (PBEsol): none, as the valence and conduction bands overlap, by at least 0.18 eV. The density of states at the Fermi level, averaged over about 0.1 eV, is 0.17 per eV per atom. Its spin polarisation is 84%, in favour of the minority spin. It is a half-metal: the majority spin has a gap of 0.78 eV, with the Fermi level 0.14 eV above the gap's lower edge. But the average reaches an edge of that gap, so the polarisation isn't a half-metal's 100% in the other spin, and the crystal may only be near one."]}, "run_times": {"this_calculation": ["VASP, PBEsol single point, 11 runs (13 atoms): from 25 s (3×3×3 k-mesh, spin-polarised, light settings) to 3.5 min (192 k-points, spin-polarised) on 16 vCPUs, summing to 18 min.", "VASP, PBEsol single point, 3 runs (26 atoms, 64 k-points, spin-polarised, light settings): 2.9 to 6.3 min each on 32 vCPUs, summing to 13 min.", "The learned potential PET-OMat, finite-difference Hessian to precondition DFT's relaxation, 5 runs (13 atoms): 10 to 14 s each on 4 vCPUs (AMD EPYC), summing to 60 s.", "VASP, PBEsol relaxation, 5 runs (13 atoms, 5×5×5 k-mesh, 4 steps): from 2.3 min to 9.8 min (spin-polarised) on 16 vCPUs, summing to 30 min.", "VASP, PBEsol single point with band energies, 2 runs (13 atoms, 6×6×6 k-mesh, spin-polarised): 5.8 min (bands at 36 k-points) and 9.8 min (bands at 80 k-points) on 16 vCPUs (AMD EPYC).", "Together these used 24 vCPU-hours."]}}